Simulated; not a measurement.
{"formula": "NaBr", "space_group": "Fm-3m", "property": "phonon spectrum", "method": {"name": "harmonic phonons by finite displacements in r²SCAN+rVV10", "program": "The DFT code for the forces and phonopy 4.13 for the interpolation, with our own scripts for the force constants and sums", "known_error": "In our tests of r²SCAN on insulators without moments, the highest optical frequency at Γ, without any longitudinal shift, was typically 1.3% from the measured one (91 crystals) and the entropy at 298 K 1.2% (62), with nine in ten within about 6 and 4%, but one soft polar mode was 30% too low."}, "notes": ["The force constants are from frozen waves at 11 distinct wavevectors, on a superlattice that is at least 20 Å across.", "The LO–TO splitting is from Born charges and ε∞ found by perturbation theory with r²SCAN.", "The optical frequencies at Γ are without the shift of the longitudinal modes.", "The sums over the modes are given whether or not the crystal survives to each temperature, and leave out anharmonicity and thermal expansion.", "An instability between the calculated wavevectors could be missed, as could a weak one to a uniform strain.", "The Debye temperature is that of a Debye spectrum with the same mean frequency, and can lie far from the usual one, which rests on the sound waves.", "The dispersion's lines are in the reciprocal axes of the conventional cell, and run from Γ up to the wave that doubles the primitive cell. A point with * is interpolated, which is least sure for the lowest branches, and can make a real mode imaginary. At ζ = 0 the longitudinal modes have their shift for that direction.", "The remaining notes are on the crystal's structure and ground state.", "The gap of a halide in r²SCAN+rVV10 is typically 25 to 35% too narrow, by our tests."], "structure": {"cell": {"a": 5.897}, "sites": [["Na", "4a", 0, 0, 0], ["Br", "4b", 0.5, 0.5, 0.5]], "relaxed_in": "r²SCAN+rVV10", "starting_structure": "a measured one from the Crystallography Open Database"}, "values": {"has_imaginary_modes": false, "highest_frequency_cm-1": 214, "optical_frequencies_at_gamma_cm-1": [149, 149, 149], "highest_longitudinal_frequency_at_gamma_cm-1": 214, "frequencies_at_zone_boundary_cm-1": {"X": [58, 58, 92, 155, 155, 165], "L": [79, 79, 113, 137, 137, 205]}, "dispersion_cm-1": {"(ζ, 0, 0)": {"ζ = 0": [0, 0, 0, 149, 149, 214], "ζ = 1/4*": [24, 24, 55, 150, 150, 205], "ζ = 1/2": [44, 44, 97, 152, 152, 177], "ζ = 3/4*": [55, 55, 104, 154, 154, 161], "ζ = 1": [58, 58, 92, 155, 155, 165]}, "(ζ, ζ, 0)": {"ζ = 0": [0, 0, 0, 149, 149, 214], "ζ = 1/4": [36, 49, 66, 143, 151, 206], "ζ = 1/2": [66, 79, 104, 135, 157, 184], "ζ = 3/4": [71, 86, 90, 147, 162, 164], "ζ = 1": [58, 58, 92, 155, 155, 165]}, "(ζ, ζ, ζ)": {"ζ = 0": [0, 0, 0, 149, 149, 214], "ζ = 1/8*": [28, 28, 41, 148, 148, 212], "ζ = 1/4*": [53, 53, 78, 144, 144, 209], "ζ = 3/8*": [72, 72, 103, 139, 139, 206], "ζ = 1/2": [79, 79, 113, 137, 137, 205]}}, "density_of_states": {"bin_width_cm-1": 20, "percent_of_modes": [0, 2, 7, 19, 16, 6, 4, 29, 9, 6, 3]}, "mean_frequency_cm-1": 118, "mean_frequency_by_element_cm-1": {"Na": 149, "Br": 88}, "debye_temperature_of_the_mean_frequency_K": 227, "widest_gap_cm-1": 22, "branch_groups": [{"branches": 3, "range_cm-1": [0, 113], "kinetic_energy_percent": {"Br": 87, "Na": 13}}, {"branches": 3, "range_cm-1": [135, 214], "kinetic_energy_percent": {"Na": 87, "Br": 13}}], "zero_point_energy_meV_per_atom": 22.0, "vibrational_free_energy_meV_per_atom": {"50 K": 21, "100 K": 15, "200 K": -11, "298 K": -49, "600 K": -208, "1000 K": -479}, "vibrational_entropy_J_per_K_mol_atoms": {"50 K": 6.1, "100 K": 16.9, "200 K": 31.9, "298 K": 41.4, "600 K": 58.6, "1000 K": 71.3}, "isochoric_heat_capacity_J_per_K_mol_atoms": {"50 K": 11.2, "100 K": 19.4, "200 K": 23.3, "298 K": 24.2, "600 K": 24.8, "1000 K": 24.9}, "isochoric_specific_heat_at_298_K_J_per_g_K": 0.47, "mean_on_site_force_constant_N_per_m": {"Na": 32, "Br": 41}, "rms_displacement_along_one_axis_at_298_K_Å": {"Na": 0.152, "Br": 0.135}, "rms_displacement_along_one_axis_at_0_K_Å": {"Na": 0.074, "Br": 0.052}}, "measured": ["The measured heat capacity is 25.95 J/(K·mol of atoms), at 300 K (quoted by Nath et al., arXiv:1603.06924, 2016).", "The measured standard entropy is 43.4 J/(K·mol of atoms), at 298 K (quoted by the CRC Handbook of Chemistry and Physics, 2000).", "The measured highest infrared-active phonon that isn't an LO mode is 135 cm⁻¹, by far-infrared transmission, on a film (Fuller, thesis, 1965).", "A measured heat capacity is at constant pressure, and so tends to lie above one at constant volume. It also includes any share of the spins and of the conduction electrons.", "A measured entropy includes any share of the spins and of the conduction electrons, and what expansion adds, which a value at a fixed volume leaves out.", "A measured frequency includes anharmonicity, which a harmonic one leaves out, and a mode that the measurement doesn't see can lie higher.", "Measured: Debye temperature 225 K (from elastic constants at 4.2 K).", "Measured: Debye temperature 224 K (calorimetric, from low-temperature T^3 dependence).", "Measured: Debye temperature 224 K (NaCl structure, 298 K, from elastic constants).", "Measured: heat capacity 51.38 J/(mol K) (298 K).", "Measured: heat capacity 51.4 J/(mol K) (298.15 K, evaluated compilation).", "Measured: standard entropy 83.7 J/(mol K) (B1, 298 K).", "Measured: standard entropy 87.2 J/(mol K), or 43.6 J/(K·mol of atoms) (298 K).", "Measured: standard entropy 86.82 J/(mol K) (single crystal, 298.15 K, low-temperature calorimetry).", "Measured: zone-centre LO phonon 201 cm⁻¹ (at 77 or 295 K).", "Measured: zone-centre LO phonon 209 cm⁻¹ (infrared reflectivity oscillator fit).", "Measured: zone-centre LO phonon 207 cm⁻¹ (derived from TO frequency and measured dielectric constants, Lyddane-Sachs-Teller relation)."], "ground_state": {"method": "r²SCAN+rVV10", "program": "dft", "energy_above_hull_meV_per_atom": 0, "magnetic_order": "none"}, "notes_on_the_results": {"notes": ["The zone's boundary is listed only where a wave doubles the cell. The softest mode there has 78% of its kinetic energy on Br and 22% on Na, and moves the atoms mostly across the wavevector."]}, "run_times": {"this_property": ["r²SCAN+rVV10 single point, 9 runs: from 5 s (2 atoms, 256 k-points) to 15 s (8 atoms, 64 k-points) on 4 vCPUs (AMD EPYC), summing to 82 s.", "r²SCAN+rVV10 single point, 8 runs (16 atoms, 32 k-points): 8 to 11 s each on 16 vCPUs (AMD EPYC), summing to 74 s.", "r²SCAN DFPT permittivity and Born charges with their ground state (2 atoms, 6×6×6 k-mesh, further k-points of its own for the field's response): 6 s on 4 vCPUs (AMD EPYC).", "phonopy, phonon spectrum and thermal properties from given force constants (2 atoms): 5 s on 4 vCPUs (Intel Xeon).", "phonopy, phonon density of states from given force constants (2 atoms): 7 s on 4 vCPUs (Intel Xeon).", "phonopy, phonon dispersion from given force constants (2 atoms): 4 s on 4 vCPUs (Intel Xeon).", "Together these used 27 vCPU-minutes."]}}